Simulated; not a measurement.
{"formula": "GaAl3N4", "space_group": "Pm", "property": "point defect", "of": {"defect": "Fe on Ga's site"}, "method": {"name": "HSE06 supercell at one k-point, with the atoms held where r²SCAN left them after a search in PBEsol, and corrected for its size", "program": "VASP 6.6.1, with our DFT code for the band gap and the permittivities, and pydefect 0.10.1 for the correction", "known_error": "Twelve levels of V to Ni in five semiconductors, none an oxide or halide, lay 0.2 eV too near the valence band on average and up to 0.75."}, "notes": ["Charges from +3 to −3 were calculated, in a supercell of 64 atoms whose images lie 9.7 Å apart. There, at one mean-value k-point, away from Γ, VASP relaxed 32 defect structures with PBEsol, and then, with r²SCAN, the best at each charge that the defect held. A relaxation stops, often at its first step in the second functional, once it is predicted to gain under 4 meV more in the first or 8 meV in the second, and that gain is counted. One that runs out of steps may have up to 50 meV left. The size correction (after Kumagai and Oba) uses a static permittivity of 8.1 to 9.4 by axis.", "Where Fe has a partly filled d or f shell, its levels are less sure, since its structures and spins are r²SCAN's, and a hybrid too can misplace such a shell.", "Only the nearest neighbours are listed, so longer bonds may be left out.", "The remaining notes are on the crystal's structure and ground state.", "The gap in r²SCAN is typically 20 to 30% too narrow, by our tests."], "caution": "Some of these results are doubtful; see the notes after them.", "structure": {"cell": {"a": 5.038, "b": 3.125, "c": 5.411, "beta": 90.04}, "sites": [["Ga", "1a", 0, 0, 0], ["Al", "1a", 0.4985, 0, 0.3346], ["Al", "1b", 0.4988, 0.5, 0.8313], ["Al", "1b", 0.9992, 0.5, 0.4989], ["N", "1a", 0.3888, 0, 0.9999], ["N", "1a", 0.8761, 0, 0.3403], ["N", "1b", 0.3768, 0.5, 0.4991], ["N", "1b", 0.8741, 0.5, 0.8255]], "relaxed_in": "r²SCAN", "starting_structure": "a calculated one from the Materials Project"}, "values": {"host_band_gap_eV": 4.93, "stable_charges": [1, 0, -1], "transition_levels": [{"charges": "+1/0", "above_valence_band_eV": 0.41, "below_conduction_band_eV": 4.52}, {"charges": "0/-1", "above_valence_band_eV": 3.26, "below_conduction_band_eV": 1.67}]}, "ground_state": {"method": "r²SCAN", "program": "our DFT code", "energy_above_hull_meV_per_atom": 4, "magnetic_order": "none"}, "notes_on_the_results": {"notes": ["VASP then ran HSE06 on five of the defect's structures and on the perfect cell, with the atoms held. Those are the states that were stable in r²SCAN or might become so, and the hybrid hasn't tested any other charge. The valence-band top is the perfect cell's highest level, moved by r²SCAN's step from its k-point to the true top, and the gap of 4.9 eV is HSE06's by our DFT code.", "As the Fermi level rises through the gap, the defect's charge goes from +1 to 0, then −1. (+1/0) lies 0.41 eV above the valence-band top and 4.52 eV below the conduction-band bottom. (0/−1) lies 3.26 eV above the valence-band top and 1.67 eV below the conduction-band bottom.", "Counting from the valence-band top, the study from r²SCAN's energies, in the same gap, has (+2/+1) at 0.33 eV; (+1/0) at 0.97 eV; (0/−1) at 3.65 eV.", "At a charge of −1, with four unpaired electrons and 95% of the atoms' spin on one Fe, it has 4 N at 2.02 to 2.05 Å, where Ga had 4 N at 1.93 to 1.96 Å. At a charge of 0, with five unpaired electrons and 87% of the atoms' spin on one Fe, it has 4 N at 1.95 to 1.98 Å, where Ga had 4 N at 1.93 to 1.96 Å. At a charge of +1, with four unpaired electrons and 87% of the atoms' spin on one Fe, it has 4 N at 1.88 to 1.94 Å, where Ga had 4 N at 1.93 to 1.96 Å.", "HSE06 often makes so wide a gap too narrow, by a few tenths of an eV or, in the widest, by over 2 eV, so levels may lie further from one edge or both than is given, and one just inside the true gap may be missed.", "Another form of this crystal is 3 meV per atom lower, so this one may be unstable to a distortion that this supercell can't hold."]}, "run_times": {"this_property": ["Our DFT code, r²SCAN single point (8 atoms, 108 k-points): 5 s on 4 vCPUs (AMD EPYC 9R45).", "Our DFT code, HSE06 single point with band energies (8 atoms, 72 k-points, bands at 2 k-points): 32 s on 16 vCPUs (Intel Xeon).", "Our DFT code, r²SCAN single point with band energies (8 atoms, 216 k-points, bands at 4 k-points): 9 s on 4 vCPUs (Intel Xeon Platinum 8375C).", "Our DFT code, r²SCAN DFPT Γ-point phonons, permittivity and Born charges with their ground state (8 atoms, 108 k-points, further k-points of its own for the field's response): 11 s on 16 vCPUs (Intel Xeon).", "pydefect, finite-size charge corrections, 39 runs: 2 s each on 4 vCPUs, summing to 78 s.", "Its runs, timed or not, include those on the perfect crystal, and the semilocal search for the defect's structures."]}}